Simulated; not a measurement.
{"material": "Au(111) on Nb₂O₅(110) (B-type pentoxide structure)", "family": "metal films on oxides and halides", "design": {"metal": "Au(111)", "substrate": "Nb2O5(110)"}, "interface": "Au(111) on Nb₂O₅(110) (B-type pentoxide structure)", "metal_structure": "fcc", "model": "A clean film on a clean face, at 0 K. It is strained to a common cell with at least six of its atoms to a layer, and never to a smaller one or a multiple of that, even where the two lattices match, so it usually meets the face at many different sites. The work of adhesion is the work to part them, or twice the metal's surface energy if that is less. The contact angle follows from it by the Young–Dupré equation.", "method": "r²SCAN+rVV10 with PAW at 450 eV, in the DFT code. The learned potential PET-MAD searched for the face's reconstruction and the film's placing, and DFT relaxed the lowest that it found, with the ceramic's lower half held and the film's outer layers rigid. There is no dipole correction. Each material's crystal and surface energy, and an insulator's band edges, were calculated once beforehand, and aren't among this design's timed runs.", "check_against_measurements": {"summary": "The work of adhesion was compared with published wetting, mostly read at second hand (Harding 1970, Ogino 1973, Li 1992, Gladkikh 2015, and others). Nearly all is of liquid drops, whose works were divided by 0.78, the median ratio of the liquids' measured tensions to the calculated surface energies. On 46 pairs, changes were 0.73 J/m² off, against 0.84 for predicting none, but changes of substrate alone were no better than predicting none, and Fe, Co and Ni on silica came out about 1 J/m² too low. So the least change is supported only for a change of metal. A single contact angle, fitted to all pairs, does better, at 0.60. Pairs that reacted in the laboratory were left out, though some are allowed here, such as Ti on MgO. The angle was not scored, and the height and the barrier are unchecked. Three pairs that were found later, on Y₂O₃ and BaTiO₃, were missed by 0.4 to 0.6 J/m², and leave those figures nearly as they are. Only 16 of the listed crystals were compared, so the rest are unchecked, as are films of Sb, Bi and compounds.", "properties": {"work of adhesion": {"bar": "missed, with an error in a change of 0.73 J/m² where at most 0.45 was allowed, and 73% of signs right where 80% were needed", "least_change_taken_as_resolved": "0.8 J/m²"}}, "failed": {"a work of adhesion's change between two substrates": "an error in a change of 0.68 J/m², against a bar of 0.45 and 0.60 for predicting no change"}}, "warnings": ["There is no Hubbard U, and no spin unless the metal is a magnet, so electrons that pass to the oxide's cations are poorly described."], "work_of_adhesion_J_per_m2": 0.68, "work_to_part_J_per_m2": 0.68, "work_to_part_before_sides_relax_J_per_m2": 0.81, "work_to_part_by_PET_MAD_J_per_m2": 0.26, "given_back_as_sides_relax_J_per_m2": {"film": 0.01, "ceramic": 0.13}, "contact_angle_degrees": 116, "metal_surface_energy_J_per_m2": 1.22, "ceramic_surface_energy_mean_of_both_faces_J_per_m2": 1.24, "first_layer_above_highest_ceramic_atom_angstrom": 2.34, "first_layer_to_nearest_ceramic_atom": {"Au–O": {"least_angstrom": 2.42, "mean_angstrom": 2.99, "film_atoms": 10, "film_atoms_near_the_least": 3, "near_means_within_angstrom": 0.35}, "Au–Nb": {"least_angstrom": 2.93, "mean_angstrom": 3.56, "film_atoms": 10, "film_atoms_near_the_least": 3, "near_means_within_angstrom": 0.35}}, "in_the_top_angstrom_of_a_cell_of_the_bare_face": "2 O and 1 Nb", "area_angstrom2": 73.6, "film_principal_strains": [0.0671, -0.0528], "angle_as_laid_between_film_shortest_in_plane_bond_and_face_shortest_repeat_degrees": 0.0, "k_mesh": [5, 2, 1], "electron_barrier_with_HSE06_edges_eV": 1.87, "ceramic_HSE06_gap_on_its_mesh_eV": 4.18, "barrier_range_over_the_middle_atoms_eV": 0.69, "barrier_definition": "The bulk's HSE06 conduction edge, lined up on the electrostatic potential at the slab's middle atoms, less the slab's r²SCAN+rVV10 Fermi level. The range is the span of those atoms' line-ups. That span is between single sites of a thin, relaxed slab, and isn't the mean's error. In 173 test designs the innermost atoms alone moved the mean by at most about 0.25 eV.", "bulk_HSE06_and_r2SCAN_edges_seconds_on_16_CPUs": 34, "crystals": ["Nb₂O₅ is indexed in C2/c, with a = 12.775 Å, b = 4.868 Å, c = 5.549 Å, β = 105.1°, as DFT relaxed it. It started from the Crystallography Open Database's entry 1528678, which PET-MAD relaxed first."], "structure_relaxed_by_PET_MAD": {"cell_angstrom": [[5.549, 0.0, 0.0], [2.229, 13.261, 0.0], [0.0, 0.0, 28.987]], "elements": ["O", "O", "Nb", "Nb", "O", "O", "O", "O", "O", "O", "Nb", "Nb", "O", "O", "O", "O", "Nb", "Nb", "O", "O", "O", "O", "O", "O", "Nb", "Nb", "O", "O", "O", "O", "Nb", "Nb", "O", "O", "O", "O", "O", "O", "Nb", "Nb", "O", "O", "O", "O", "Nb", "Nb", "O", "O", "O", "O", "O", "O", "Nb", "Nb", "O", "O", "Au", "Au", "Au", "Au", "Au", "Au", "Au", "Au", "Au", "Au", "Au", "Au", "Au", "Au", "Au", "Au", "Au", "Au", "Au", "Au", "Au", "Au", "Au", "Au", "Au", "Au", "Au", "Au", "Au", "Au", "Au", "Au", "Au", "Au", "Au", "Au", "Au", "Au", "Au", "Au"], "positions_angstrom": [[5.2, 4.59, 5.5], [3.54, 11.22, 5.5], [5.746, 2.82, 6.123], [4.086, 9.451, 6.123], [0.238, 0.98, 5.635], [4.127, 7.611, 5.635], [2.701, 0.565, 6.574], [6.59, 7.196, 6.574], [1.877, 3.055, 6.653], [5.766, 9.686, 6.653], [4.892, 6.073, 6.728], [3.232, 12.704, 6.728], [4.564, 2.692, 7.504], [2.904, 9.323, 7.504], [3.436, 5.454, 7.614], [7.324, 12.084, 7.614], [2.927, 1.779, 7.975], [6.816, 8.409, 7.975], [6.145, 5.135, 8.11], [4.485, 11.765, 8.11], [1.062, 0.92, 8.455], [4.951, 7.551, 8.455], [3.86, 0.566, 9.093], [2.2, 7.197, 9.093], [2.033, 5.09, 9.238], [5.922, 11.721, 9.238], [2.501, 3.235, 9.247], [6.39, 9.866, 9.247], [5.321, 2.889, 10.309], [3.664, 9.538, 10.296], [0.161, 1.098, 10.215], [4.052, 7.738, 10.212], [3.905, 5.538, 10.283], [2.246, 12.172, 10.278], [1.165, 5.231, 10.956], [5.051, 11.866, 10.965], [1.654, 1.04, 11.285], [5.546, 7.672, 11.26], [4.846, 4.441, 11.487], [3.18, 11.063, 11.481], [4.393, 0.718, 11.783], [2.741, 7.373, 11.758], [3.31, 3.499, 12.197], [7.157, 10.161, 12.168], [2.87, 0.148, 12.612], [1.229, 6.778, 12.6], [6.049, 3.205, 12.905], [4.343, 9.817, 12.9], [5.083, 5.66, 12.856], [3.414, 12.282, 12.861], [2.045, 5.376, 13.756], [5.884, 11.986, 13.828], [2.102, 3.455, 13.59], [5.959, 10.063, 13.561], [2.595, 1.511, 13.944], [6.477, 8.144, 13.892], [11.03, 12.031, 16.342], [8.266, 12.021, 16.302], [6.977, 14.668, 16.361], [9.737, 14.646, 16.346], [8.489, 17.273, 16.291], [7.366, 19.922, 16.356], [11.274, 17.302, 16.265], [10.156, 20.012, 16.383], [6.782, 9.463, 16.302], [9.551, 9.372, 16.314], [10.89, 10.336, 18.737], [8.118, 10.331, 18.745], [6.881, 12.978, 18.733], [9.658, 12.983, 18.716], [8.422, 15.629, 18.74], [7.173, 18.269, 18.731], [11.189, 15.645, 18.744], [9.945, 18.279, 18.723], [8.772, 20.953, 18.727], [11.551, 20.948, 18.736], [5.169, 8.626, 21.12], [7.944, 8.626, 21.12], [6.725, 11.278, 21.12], [9.499, 11.278, 21.12], [8.28, 13.931, 21.12], [7.061, 16.583, 21.12], [11.054, 13.931, 21.12], [9.835, 16.583, 21.12], [8.616, 19.235, 21.12], [11.391, 19.235, 21.12], [10.942, 12.162, 23.487], [8.168, 12.162, 23.487], [6.949, 14.815, 23.487], [9.723, 14.815, 23.487], [8.504, 17.467, 23.487], [7.286, 20.119, 23.487], [11.279, 17.467, 23.487], [10.06, 20.119, 23.487], [6.612, 9.51, 23.487], [9.387, 9.51, 23.487]]}, "structure_relaxed_by_DFT": {"cell_angstrom": [[5.549, 0.0, 0.0], [2.229, 13.261, 0.0], [0.0, 0.0, 28.987]], "elements": ["O", "O", "Nb", "Nb", "O", "O", "O", "O", "O", "O", "Nb", "Nb", "O", "O", "O", "O", "Nb", "Nb", "O", "O", "O", "O", "O", "O", "Nb", "Nb", "O", "O", "O", "O", "Nb", "Nb", "O", "O", "O", "O", "O", "O", "Nb", "Nb", "O", "O", "O", "O", "Nb", "Nb", "O", "O", "O", "O", "O", "O", "Nb", "Nb", "O", "O", "Au", "Au", "Au", "Au", "Au", "Au", "Au", "Au", "Au", "Au", "Au", "Au", "Au", "Au", "Au", "Au", "Au", "Au", "Au", "Au", "Au", "Au", "Au", "Au", "Au", "Au", "Au", "Au", "Au", "Au", "Au", "Au", "Au", "Au", "Au", "Au", "Au", "Au", "Au", "Au"], "positions_angstrom": [[5.2, 4.59, 5.5], [3.54, 11.22, 5.5], [5.746, 2.82, 6.123], [4.086, 9.451, 6.123], [0.238, 0.98, 5.635], [4.127, 7.611, 5.635], [2.701, 0.565, 6.574], [6.59, 7.196, 6.574], [1.877, 3.055, 6.653], [5.766, 9.686, 6.653], [4.892, 6.073, 6.728], [3.232, 12.704, 6.728], [4.564, 2.692, 7.504], [2.904, 9.323, 7.504], [3.436, 5.454, 7.614], [7.324, 12.084, 7.614], [2.927, 1.779, 7.975], [6.816, 8.409, 7.975], [6.145, 5.135, 8.11], [4.485, 11.765, 8.11], [1.062, 0.92, 8.455], [4.951, 7.551, 8.455], [3.86, 0.566, 9.093], [2.2, 7.197, 9.093], [2.033, 5.09, 9.238], [5.922, 11.721, 9.238], [2.501, 3.235, 9.247], [6.39, 9.866, 9.247], [5.337, 2.905, 10.272], [3.678, 9.552, 10.268], [0.144, 1.104, 10.193], [4.038, 7.741, 10.194], [3.899, 5.54, 10.268], [2.238, 12.172, 10.268], [1.157, 5.235, 10.944], [5.043, 11.867, 10.955], [1.631, 1.019, 11.27], [5.529, 7.653, 11.247], [4.829, 4.434, 11.477], [3.158, 11.053, 11.474], [4.373, 0.73, 11.748], [2.729, 7.378, 11.732], [3.287, 3.496, 12.135], [7.143, 10.147, 12.124], [2.861, 0.128, 12.583], [1.224, 6.761, 12.576], [6.006, 3.195, 12.881], [4.303, 9.801, 12.891], [5.057, 5.648, 12.852], [3.389, 12.266, 12.863], [2.015, 5.365, 13.732], [5.869, 11.97, 13.786], [2.073, 3.44, 13.532], [5.931, 10.037, 13.518], [2.571, 1.511, 13.894], [6.453, 8.136, 13.856], [11.081, 12.022, 16.217], [8.314, 11.995, 16.191], [7.07, 14.645, 16.252], [9.827, 14.643, 16.251], [8.568, 17.269, 16.229], [7.369, 19.9, 16.244], [11.352, 17.279, 16.19], [10.162, 19.958, 16.271], [6.792, 9.429, 16.252], [9.562, 9.339, 16.198], [10.89, 10.326, 18.59], [8.124, 10.32, 18.598], [6.894, 12.966, 18.576], [9.67, 12.967, 18.56], [8.444, 15.612, 18.605], [7.188, 18.264, 18.586], [11.216, 15.626, 18.597], [9.963, 18.269, 18.591], [8.76, 20.933, 18.574], [11.537, 20.933, 18.58], [5.153, 8.629, 20.916], [7.927, 8.629, 20.916], [6.708, 11.281, 20.916], [9.482, 11.281, 20.916], [8.264, 13.933, 20.916], [7.045, 16.586, 20.916], [11.038, 13.933, 20.916], [9.819, 16.586, 20.916], [8.6, 19.238, 20.916], [11.374, 19.238, 20.916], [10.926, 12.165, 23.283], [8.151, 12.165, 23.283], [6.932, 14.817, 23.283], [9.707, 14.817, 23.283], [8.488, 17.47, 23.283], [7.269, 20.122, 23.283], [11.262, 17.47, 23.283], [10.043, 20.122, 23.283], [6.596, 9.513, 23.283], [9.37, 9.513, 23.283]]}, "run_times": ["search of a film's placings with PET-MAD (96 atoms): 45 s on 16 vCPUs (AMD EPYC).", "r²SCAN+rVV10 relaxation of a slab, 5 runs (40 to 96 atoms): 60 to 290 s each on 16 vCPUs (AMD EPYC, Intel Xeon).", "r²SCAN+rVV10 levels of a slab (96 atoms): 79 s on 16 vCPUs (AMD EPYC)."]}